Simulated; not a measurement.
{"formula": "LaYMg6", "space_group": "R-3m", "property": "Bader charges", "method": {"name": "r²SCAN, with Bader's analysis of the density", "program": "our DFT code", "known_error": "In our tests on over 100 crystals, our DFT code's and VASP's mean charges of an element differed by 0.01 e in the median, and by about 0.3 e at most, in perchlorates, where our DFT code's match a calculation with all the electrons."}, "notes": ["Sites are numbered by element in the order of the structure's list, and are given only where an element's atoms differ by 0.05 e or more.", "A Bader charge is not an oxidation state: in a salt it's usually smaller, and in an alloy it also counts how the atoms share the space.", "Our own script averages the atoms' charges, and gives any maximum of the density on a bond between two like atoms of a non-metal or metalloid to those atoms.", "Electrons between the atoms, as in an electride, count as an atom's unless the density has a maximum there."], "caution": "The crystal's structure or ground state is in some doubt; see the notes after the results.", "structure": {"cell": {"a": 5.229, "c": 25.738}, "sites": [["La", "3a", 0, 0, 0], ["Y", "3b", 0, 0, 0.5], ["Mg", "6c", 0, 0, 0.1268], ["Mg", "6c", 0, 0, 0.2487], ["Mg", "6c", 0, 0, 0.3775]], "relaxed_in": "r²SCAN", "starting_structure": "a calculated one from the Materials Project"}, "values": {"mean_charges_e": {"La": 0.52, "Y": 0.9, "Mg": -0.24}, "charges_of_unlike_sites_e": {"Mg1": -0.86, "Mg2": 0.99, "Mg3": -0.85}, "mean_basin_volumes_Å3": {"La": 31.6, "Y": 24.0, "Mg": 24.6}}, "ground_state": {"method": "r²SCAN", "program": "our DFT code", "energy_above_hull_meV_per_atom": 4, "magnetic_order": "none"}, "notes_on_the_results": {"notes": ["The remaining notes are on the crystal's structure and ground state.", "Learned potentials relaxed some other structures of this formula and put them higher, and DFT didn't calculate them, so one may still be lower."]}, "run_times": {"this_property": ["Our DFT code, r²SCAN single point with Bader charges (8 atoms, 500 k-points): 14 s on 4 vCPUs (AMD EPYC)."]}}